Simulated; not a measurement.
{"formula": "Ag4TeO5", "space_group": "C2/c", "property": "orbital make-up of the electronic states", "method": {"name": "r²SCAN, with Löwdin's projections of the states", "program": "our DFT code", "known_error": "In our tests on 61 crystals, our DFT code and VASP agreed within 0.05 eV on a centre and 1 point on a share nine times in ten, but another choice of orbitals often changes a share by 10 to 60% of itself, and typically moves a centre by 0.1 eV, or by 0.3 for an early metal's d and 0.7 for a metal's p."}, "notes": ["Our DFT code projects the states on free atoms' orbitals, made orthogonal by Löwdin's method, and our own script averages over energy, so counts and shares are approximate.", "A shell's centre is the mean energy of the middle 80% of its filled states, over all its element's atoms, and its marks are the means around their 10% and 90% points. Its count includes its share of the bonds, so a formally empty shell has one too.", "What a shell has below the lowest energy that is counted, as in the 2s bands of N, O and F, is left out, so its count can be short.", "Energies are from the valence-band top, and states are counted down to −12 eV, or −17 for Te 5s. A shell may have gaps between its marks, so its centre is a mean and needn't be a level. Weight in a distant band can pull a mark far out, and the centre too.", "The shares of the highest filled and the lowest empty state are means over any states that are degenerate with them. Those within 0.3 eV can differ, since a flatter band nearby can outweigh that state.", "These states are calculated without spin–orbit coupling, which would split Te 5p.", "The remaining notes are on the crystal's structure and ground state.", "The ground state's band edges weren't searched for again with spin–orbit coupling, so its gap with that may be too wide. The ground state's two gaps alone don't show whether spin–orbit coupling has inverted the bands.", "r²SCAN puts Cu's and Ag's filled d levels too high, so such a compound's gap is typically 0.8 to 1.5 eV too narrow, and can close."], "caution": "Some of these results are doubtful; see the notes after them.", "structure": {"cell": {"a": 16.045, "b": 6.242, "c": 11.338, "beta": 105.26}, "sites": [["Ag", "4c", 0.25, 0.25, 0], ["Ag", "4e", 0, 0.0795, 0.25], ["Ag", "8f", 0.0625, 0.2319, 0.0284], ["Ag", "8f", 0.0914, 0.3669, 0.754], ["Ag", "8f", 0.2017, 0.1, 0.2306], ["Te", "8f", 0.1499, 0.2761, 0.4947], ["O", "8f", 0.0581, 0.4355, 0.3926], ["O", "8f", 0.0884, 0.1491, 0.6004], ["O", "8f", 0.124, 0.0316, 0.3888], ["O", "8f", 0.1813, 0.4819, 0.1028], ["O", "8f", 0.2392, 0.37, 0.4065]], "relaxed_in": "r²SCAN", "starting_structure": "a calculated one from the Materials Project"}, "values": {"filled_shells": {"Ag 4d": {"electrons_per_atom": 9.9, "centre_eV": -2.34, "lower_mark_eV": -4.0, "upper_mark_eV": -1.0}, "Te 5s": {"electrons_per_atom": 0.7, "centre_eV": -10.42, "lower_mark_eV": -11.0, "upper_mark_eV": -7.8}, "Te 5p": {"electrons_per_atom": 1.3, "centre_eV": -6.32, "lower_mark_eV": -7.3, "upper_mark_eV": -2.8}, "O 2p": {"electrons_per_atom": 5.0, "centre_eV": -3.63, "lower_mark_eV": -6.7, "upper_mark_eV": -0.8}}, "shares_within_0.3_eV_of_the_valence_band_top_percent": {"O 2p": 49, "Ag 4d": 46, "the rest": 5}, "shares_within_0.3_eV_of_the_conduction_band_bottom_percent": {"Ag 4d": 26, "O 2p": 25, "Te 5s": 4, "the rest": 44}, "shares_of_the_highest_filled_state_percent": {"O 2p": 49, "Ag 4d": 47, "the rest": 4}, "shares_of_the_lowest_empty_state_percent": {"Ag 4d": 34, "O 2p": 26, "Te 5s": 3, "the rest": 37}}, "ground_state": {"method": "r²SCAN", "program": "our DFT code", "energy_above_hull_meV_per_atom": 10, "magnetic_order": "none"}, "notes_on_the_results": {"notes": ["The rest of the states lies in shells that aren't named, such as most elements' outer s, or in no orbital, as between the atoms. At the conduction-band bottom it is so large that the named shells are a poor description. Most metals' empty p shells aren't projected on, so their neighbours' counts and shares take in part of that weight."]}, "run_times": {"this_property": ["Our DFT code, r²SCAN single point with density of states (40 atoms, 75 k-points, 500-point k-mesh for the density of states): 2.5 min on 16 vCPUs (AMD EPYC)."]}}